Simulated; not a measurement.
{"formula": "GaAlTe3", "space_group": "Cc", "property": "point defect", "of": {"defect": "Mg on Al's site"}, "method": {"name": "HSE06 supercell at one k-point, with the atoms held where r²SCAN+rVV10 left them after a search in PBEsol, and corrected for its size", "program": "VASP 6.6.1, with our DFT code for the band gap and the permittivities, and pydefect 0.10.1 for the correction"}, "notes": ["Charges from +1 to −1 were calculated, in a supercell of 50 atoms whose images lie 11.7 Å apart. There, at one mean-value k-point, away from Γ, VASP relaxed eight defect structures with PBEsol, and then, with r²SCAN+rVV10, the best at each charge that the defect held. A relaxation stops, often at its first step in the second functional, once it is predicted to gain under 4 meV more in the first or 8 meV in the second, and that gain is counted. One that runs out of steps may have up to 50 meV left. The size correction (after Kumagai and Oba) uses a static permittivity of 10.7 to 13.4 by axis.", "Only the nearest neighbours are listed, so longer bonds may be left out.", "A shallow level's depth isn't the hybrid's own, since the model takes its mass and permittivity from the study in r²SCAN.", "The remaining notes are on the crystal's structure and ground state.", "Without spin–orbit coupling, a narrow gap in r²SCAN+rVV10 of a compound of Sb, Te, Hg or Tl can be too wide as well as too narrow.", "With spin–orbit coupling a gap in r²SCAN+rVV10 is usually too narrow, so it needn't be nearer the real one than the gap without."], "values": {"host_band_gap_eV": 1.4, "stable_charges": [0, -1], "transition_levels": [{"charges": "0/-1", "above_valence_band_eV": 0.04, "below_conduction_band_eV": 1.36, "kind": "shallow acceptor"}]}, "structure": {"cell": {"a": 7.243, "b": 12.686, "c": 7.218, "beta": 108.55}, "sites": [["Ga", "4a", 0, 0.2505, 0], ["Al", "4a", 0.0284, 0.0866, 0.5042], ["Te", "4a", 0.3623, 0.4225, 0.6183], ["Te", "4a", 0.3894, 0.2375, 0.1119], ["Te", "4a", 0.3994, 0.083, 0.6456]], "relaxed_in": "r²SCAN+rVV10", "starting_structure": "a calculated one, made by putting other elements into a structure from the Materials Project or the Crystallography Open Database and relaxing it with the learned potential PET-OMat"}, "ground_state": {"method": "r²SCAN+rVV10", "program": "our DFT code", "energy_above_hull_meV_per_atom": 2, "magnetic_order": "none"}, "notes_on_the_results": {"notes": ["VASP then ran HSE06 on two of the defect's structures and on the perfect cell, with the atoms held. Those are the states that were stable in r²SCAN or might become so, and the hybrid hasn't tested any other charge. The valence-band top is the perfect cell's highest level, moved by r²SCAN's step from its k-point to the true top, and the gap of 1.4 eV is HSE06's by our DFT code. These values leave out spin–orbit coupling, which narrows the ground state's gap by 0.15 eV.", "As the Fermi level rises through the gap, the defect's charge goes from 0 to −1. (0/−1) is shallow: no deeper state of its hole was found, and a hydrogen-like model with a calculated band mass of 0.42 free-electron masses binds it by roughly 0.043 eV. No positive state was found to be stable in the gap.", "Counting from the valence-band top, the study from r²SCAN+rVV10's energies, in the same gap, has (0/−1) shallow, about 0.043 eV from the valence-band top by a hydrogen-like model.", "At a charge of −1, it has 4 Te at 2.70 to 2.80 Å, where Al had 4 Te at 2.55 to 2.66 Å."], "on_the_method": {"known_error": "Only two deep acceptors' levels were checked, which were 0.06 and 0.13 eV deeper than measured."}}, "run_times": {"this_property": ["Our DFT code, r²SCAN single point, 2 runs (10 atoms): 13 s (36 k-points) and 28 s (5×5×5 k-mesh) on 4 vCPUs.", "Our DFT code, r²SCAN single point with band energies (10 atoms, 36 k-points, bands at 79 k-points): 13 s on 16 vCPUs (AMD EPYC).", "Our DFT code, r²SCAN single point with band energies, 3 runs (10 atoms, 36 k-points): from 18 s (bands at 10 k-points) to 29 s (bands at 45 k-points) on 4 vCPUs (AMD EPYC), summing to 69 s.", "Our DFT code, HSE06 single point with band energies (10 atoms, 60 k-points, bands at 4 k-points): 3.8 min on 16 vCPUs (Intel Xeon).", "Our DFT code, r²SCAN single point with band energies (10 atoms, 4×4×4 k-mesh, bands at 4 k-points): 19 s on 4 vCPUs (Intel Xeon).", "Our DFT code, r²SCAN DFPT Γ-point phonons, permittivity and Born charges with their ground state (10 atoms, 80 k-points, 7×7×7 k-mesh for the density and further k-points of its own for the field's response): 6.0 min on 16 vCPUs (Intel Xeon).", "pydefect, finite-size charge corrections, 9 runs: 2 to 4 s each on 4 vCPUs, summing to 28 s.", "Its runs, timed or not, include those on the perfect crystal, and the semilocal search for the defect's structures."]}}